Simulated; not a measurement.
{"series": "A free film of a compound in the phase tetragonal (P4₂/nmc) with (112) faces, 8 layers of cations thick, at its crystal's own lattice, bare", "what_changes": "the compound", "about": "These values are gathered from the members' own records, and the series may have further members that aren't given here. A pair of members is compared in the methods that have both. The methods disagree on it if two put it in opposite orders, each by more than any stated margin, and it's otherwise too close to tell if one is within that margin. Signs are counted likewise. A percentage is null where the mean size is within the margin. Agreement between methods doesn't show that they're right.", "quantities": [{"quantity": "the mean surface energy of its two faces, in J/m²", "methods_and_checks": ["Single points, in VASP unless another code is named, on r²SCAN+rVV10 structures that the learned potential PET-MAD searched, at 0 K with static nuclei. One-shot HSE06 is HSE06's energy and levels on r²SCAN+rVV10's orbitals, without self-consistency. r²SCAN+rVV10's bare surface energies, as means over Wulff shapes, against 17 measured on oxides, nearly all by calorimetry on powders: 28% off on average (our mark is 25%), and 7 are too large in size; the changes between them are 79% off (mark 50%), and 37 of 49 go the right way. This missed our marks. The measurements disagree too: monoclinic ZrO2 has 3.45 J/m² by its heat of solution (Radha et al., 2009), and 1.93 by that of adsorbing water (Drazin and Castro, 2015). r²SCAN+rVV10's shifts of the outer atoms, against 18 from diffraction on TiO2, Al2O3, MgO and ZnO: 64% off on average (our mark is 40%), and 12 are too large in size; 16 of 18 have the right sign. This missed our marks. A search with twice the effort, from another seed, found a lower form, by over 0.02 J/m², in 0 of 40 bare films that keep their phase. The largest gain was 0.00 J/m², or 0% of their mean surface energy. The records give the forms so found, but a film with no such start may have missed as much."], "members": [{"member": "HfO2", "note": "A film that we count as having left this phase is 0.30 J/m² lower in r²SCAN+rVV10. Any faces with which it leaves its phase are passed over, so its faces needn't be those that it has at other thicknesses.", "r²SCAN+rVV10": 2.087, "r²SCAN": 1.834, "PBEsol": 1.704, "LDA": 1.913, "one-shot HSE06": 1.693, "HSE06": 1.687}, {"member": "ZrO2", "note": "A film that we count as having left this phase is 0.11 J/m² lower in r²SCAN+rVV10. Any faces with which it leaves its phase are passed over, so its faces needn't be those that it has at other thicknesses.", "r²SCAN+rVV10": 1.909, "r²SCAN": 1.656, "PBEsol": 1.565, "LDA": 1.837, "one-shot HSE06": 1.533, "HSE06": 1.535}, {"member": "Hf0.5Zr0.5O2", "note": "It has left its phase, as it was cut, and its middle fits the polar orthorhombic (Pca2₁) crystal."}], "agreement": {"margin": 0.02, "all methods": {"on_each_member's_sign": {"agree": 2, "disagree": 0}, "on_each_pair's_order": {"agree": 1, "disagree": 0}}, "r²SCAN against r²SCAN+rVV10": {"on_each_member's_sign": {"agree": 2, "disagree": 0}, "on_each_pair's_order": {"agree": 1, "disagree": 0}, "mean_difference": -0.253, "mean_absolute_difference_as_percent_of_the_mean_size": 12.7, "mean_absolute_difference_in_changes_between_members_as_percent_of_their_mean_size": 0.0}, "PBEsol against r²SCAN+rVV10": {"on_each_member's_sign": {"agree": 2, "disagree": 0}, "on_each_pair's_order": {"agree": 1, "disagree": 0}, "mean_difference": -0.364, "mean_absolute_difference_as_percent_of_the_mean_size": 18.2, "mean_absolute_difference_in_changes_between_members_as_percent_of_their_mean_size": 21.9}, "LDA against r²SCAN+rVV10": {"on_each_member's_sign": {"agree": 2, "disagree": 0}, "on_each_pair's_order": {"agree": 1, "disagree": 0}, "mean_difference": -0.123, "mean_absolute_difference_as_percent_of_the_mean_size": 6.2, "mean_absolute_difference_in_changes_between_members_as_percent_of_their_mean_size": 57.3}, "one-shot HSE06 against r²SCAN+rVV10": {"on_each_member's_sign": {"agree": 2, "disagree": 0}, "on_each_pair's_order": {"agree": 1, "disagree": 0}, "mean_difference": -0.385, "mean_absolute_difference_as_percent_of_the_mean_size": 19.3, "mean_absolute_difference_in_changes_between_members_as_percent_of_their_mean_size": 10.1}, "HSE06 against r²SCAN+rVV10": {"on_each_member's_sign": {"agree": 2, "disagree": 0}, "on_each_pair's_order": {"agree": 1, "disagree": 0}, "mean_difference": -0.387, "mean_absolute_difference_as_percent_of_the_mean_size": 19.4, "mean_absolute_difference_in_changes_between_members_as_percent_of_their_mean_size": 14.6}}}, {"quantity": "the film's energy over the compound's usual crystal, in meV per cation", "methods_and_checks": ["Single points, in VASP unless another code is named, on r²SCAN+rVV10 structures that the learned potential PET-MAD searched, at 0 K with static nuclei. One-shot HSE06 is HSE06's energy and levels on r²SCAN+rVV10's orbitals, without self-consistency. r²SCAN+rVV10's bare surface energies, as means over Wulff shapes, against 17 measured on oxides, nearly all by calorimetry on powders: 28% off on average (our mark is 25%), and 7 are too large in size; the changes between them are 79% off (mark 50%), and 37 of 49 go the right way. This missed our marks. The measurements disagree too: monoclinic ZrO2 has 3.45 J/m² by its heat of solution (Radha et al., 2009), and 1.93 by that of adsorbing water (Drazin and Castro, 2015). r²SCAN+rVV10's shifts of the outer atoms, against 18 from diffraction on TiO2, Al2O3, MgO and ZnO: 64% off on average (our mark is 40%), and 12 are too large in size; 16 of 18 have the right sign. This missed our marks. A search with twice the effort, from another seed, found a lower form, by over 0.02 J/m², in 0 of 40 bare films that keep their phase. The largest gain was 0.00 J/m², or 0% of their mean surface energy. The records give the forms so found, but a film with no such start may have missed as much."], "members": [{"member": "HfO2", "note": "A film that we count as having left this phase is 0.30 J/m² lower in r²SCAN+rVV10. Any faces with which it leaves its phase are passed over, so its faces needn't be those that it has at other thicknesses.", "r²SCAN+rVV10": 720.0, "r²SCAN": 667.9, "PBEsol": 618.1, "LDA": 657.2, "one-shot HSE06": 635.8, "HSE06": 633.4}, {"member": "ZrO2", "note": "A film that we count as having left this phase is 0.11 J/m² lower in r²SCAN+rVV10. Any faces with which it leaves its phase are passed over, so its faces needn't be those that it has at other thicknesses.", "r²SCAN+rVV10": 611.6, "r²SCAN": 557.6, "PBEsol": 530.2, "LDA": 584.7, "one-shot HSE06": 538.9, "HSE06": 538.2}, {"member": "Hf0.5Zr0.5O2", "note": "It has left its phase, as it was cut, and its middle fits the polar orthorhombic (Pca2₁) crystal.", "r²SCAN+rVV10": 602.5, "r²SCAN": 550.3, "PBEsol": 512.0, "LDA": 552.6, "one-shot HSE06": 523.8, "HSE06": 523.4}], "agreement": {"margin": 3.0, "all methods": {"on_each_member's_sign": {"agree": 3, "disagree": 0}, "on_each_pair's_order": {"agree": 3, "disagree": 0}}, "r²SCAN against r²SCAN+rVV10": {"on_each_member's_sign": {"agree": 3, "disagree": 0}, "on_each_pair's_order": {"agree": 3, "disagree": 0}, "mean_difference": -52.8, "mean_absolute_difference_as_percent_of_the_mean_size": 8.2, "mean_absolute_difference_in_changes_between_members_as_percent_of_their_mean_size": 1.6}, "PBEsol against r²SCAN+rVV10": {"on_each_member's_sign": {"agree": 3, "disagree": 0}, "on_each_pair's_order": {"agree": 3, "disagree": 0}, "mean_difference": -91.3, "mean_absolute_difference_as_percent_of_the_mean_size": 14.2, "mean_absolute_difference_in_changes_between_members_as_percent_of_their_mean_size": 17.4}, "LDA against r²SCAN+rVV10": {"on_each_member's_sign": {"agree": 3, "disagree": 0}, "on_each_pair's_order": {"agree": 3, "disagree": 0}, "mean_difference": -46.5, "mean_absolute_difference_as_percent_of_the_mean_size": 7.2, "mean_absolute_difference_in_changes_between_members_as_percent_of_their_mean_size": 30.6}, "one-shot HSE06 against r²SCAN+rVV10": {"on_each_member's_sign": {"agree": 3, "disagree": 0}, "on_each_pair's_order": {"agree": 3, "disagree": 0}, "mean_difference": -78.5, "mean_absolute_difference_as_percent_of_the_mean_size": 12.2, "mean_absolute_difference_in_changes_between_members_as_percent_of_their_mean_size": 9.8}, "HSE06 against r²SCAN+rVV10": {"on_each_member's_sign": {"agree": 3, "disagree": 0}, "on_each_pair's_order": {"agree": 3, "disagree": 0}, "mean_difference": -79.7, "mean_absolute_difference_as_percent_of_the_mean_size": 12.4, "mean_absolute_difference_in_changes_between_members_as_percent_of_their_mean_size": 11.2}}}, {"quantity": "the film's gap, in eV", "methods_and_checks": ["Single points, in VASP unless another code is named, on r²SCAN+rVV10 structures that the learned potential PET-MAD searched, at 0 K with static nuclei. One-shot HSE06 is HSE06's energy and levels on r²SCAN+rVV10's orbitals, without self-consistency. The crystals' ionisation energies in HSE06, one-shot or self-consistent, against 9 from photoemission on oxides and GaN: 7% off on average (our mark is 10%), and 3 are too large in size; the changes between them are 71% off (mark 50%), and 24 of 27 go the right way. This missed our marks. A search with twice the effort, from another seed, found a lower form, by over 0.02 J/m², in 0 of 40 bare films that keep their phase. The largest gain was 0.00 J/m², or 0% of their mean surface energy. The records give the forms so found, but a film with no such start may have missed as much. One-shot gaps are wider than self-consistent ones by 10% in TiO2, 32% in CeO2, and within 5% of them in our other compounds that had both."], "members": [{"member": "HfO2", "note": "A film that we count as having left this phase is 0.30 J/m² lower in r²SCAN+rVV10. Any faces with which it leaves its phase are passed over, so its faces needn't be those that it has at other thicknesses.", "r²SCAN+rVV10": 4.03, "one-shot HSE06": 5.09, "HSE06": 4.94}, {"member": "ZrO2", "note": "A film that we count as having left this phase is 0.11 J/m² lower in r²SCAN+rVV10. Any faces with which it leaves its phase are passed over, so its faces needn't be those that it has at other thicknesses.", "r²SCAN+rVV10": 3.97, "one-shot HSE06": 5.18, "HSE06": 5.07}, {"member": "Hf0.5Zr0.5O2", "note": "It has left its phase, as it was cut, and its middle fits the polar orthorhombic (Pca2₁) crystal.", "r²SCAN+rVV10": 4.02, "one-shot HSE06": 5.22, "HSE06": 5.1}], "agreement": {"margin": 0.05, "all methods": {"on_each_member's_sign": {"agree": 3, "disagree": 0}, "on_each_pair's_order": {"agree": 0, "disagree": 1, "too_close_to_tell": 2}}, "one-shot HSE06 against r²SCAN+rVV10": {"on_each_member's_sign": {"agree": 3, "disagree": 0}, "on_each_pair's_order": {"agree": 0, "disagree": 1, "too_close_to_tell": 2}, "mean_difference": 1.16, "mean_absolute_difference_as_percent_of_the_mean_size": 28.9, "mean_absolute_difference_in_changes_between_members_as_percent_of_their_mean_size": null}, "HSE06 against r²SCAN+rVV10": {"on_each_member's_sign": {"agree": 3, "disagree": 0}, "on_each_pair's_order": {"agree": 0, "disagree": 1, "too_close_to_tell": 2}, "mean_difference": 1.03, "mean_absolute_difference_as_percent_of_the_mean_size": 25.7, "mean_absolute_difference_in_changes_between_members_as_percent_of_their_mean_size": null}}}, {"quantity": "the crystal's ionisation energy through the film's faces, as their mean, in eV", "methods_and_checks": ["Single points, in VASP unless another code is named, on r²SCAN+rVV10 structures that the learned potential PET-MAD searched, at 0 K with static nuclei. One-shot HSE06 is HSE06's energy and levels on r²SCAN+rVV10's orbitals, without self-consistency. The crystals' ionisation energies in HSE06, one-shot or self-consistent, against 9 from photoemission on oxides and GaN: 7% off on average (our mark is 10%), and 3 are too large in size; the changes between them are 71% off (mark 50%), and 24 of 27 go the right way. This missed our marks. A search with twice the effort, from another seed, found a lower form, by over 0.02 J/m², in 0 of 40 bare films that keep their phase. The largest gain was 0.00 J/m², or 0% of their mean surface energy. The records give the forms so found, but a film with no such start may have missed as much. One-shot gaps are wider than self-consistent ones by 10% in TiO2, 32% in CeO2, and within 5% of them in our other compounds that had both."], "members": [{"member": "HfO2", "note": "A film that we count as having left this phase is 0.30 J/m² lower in r²SCAN+rVV10. Any faces with which it leaves its phase are passed over, so its faces needn't be those that it has at other thicknesses.", "r²SCAN+rVV10": 6.26, "one-shot HSE06": 6.97, "HSE06": 6.91}, {"member": "ZrO2", "note": "A film that we count as having left this phase is 0.11 J/m² lower in r²SCAN+rVV10. Any faces with which it leaves its phase are passed over, so its faces needn't be those that it has at other thicknesses.", "r²SCAN+rVV10": 7.09, "one-shot HSE06": 7.82, "HSE06": 7.79}, {"member": "Hf0.5Zr0.5O2", "note": "It has left its phase, as it was cut, and its middle fits the polar orthorhombic (Pca2₁) crystal."}], "agreement": {"margin": 0.05, "all methods": {"on_each_member's_sign": {"agree": 2, "disagree": 0}, "on_each_pair's_order": {"agree": 1, "disagree": 0}}, "one-shot HSE06 against r²SCAN+rVV10": {"on_each_member's_sign": {"agree": 2, "disagree": 0}, "on_each_pair's_order": {"agree": 1, "disagree": 0}, "mean_difference": 0.72, "mean_absolute_difference_as_percent_of_the_mean_size": 10.8, "mean_absolute_difference_in_changes_between_members_as_percent_of_their_mean_size": 2.4}, "HSE06 against r²SCAN+rVV10": {"on_each_member's_sign": {"agree": 2, "disagree": 0}, "on_each_pair's_order": {"agree": 1, "disagree": 0}, "mean_difference": 0.675, "mean_absolute_difference_as_percent_of_the_mean_size": 10.1, "mean_absolute_difference_in_changes_between_members_as_percent_of_their_mean_size": 6.0}}}, {"quantity": "the mean surface stress, in N/m", "methods_and_checks": ["Single points, in VASP unless another code is named, on r²SCAN+rVV10 structures that the learned potential PET-MAD searched, at 0 K with static nuclei. One-shot HSE06 is HSE06's energy and levels on r²SCAN+rVV10's orbitals, without self-consistency. It hasn't been checked against measurements. A search with twice the effort, from another seed, found a lower form, by over 0.02 J/m², in 0 of 40 bare films that keep their phase. The largest gain was 0.00 J/m², or 0% of their mean surface energy. The records give the forms so found, but a film with no such start may have missed as much."], "members": [{"member": "HfO2", "note": "A film that we count as having left this phase is 0.30 J/m² lower in r²SCAN+rVV10. Any faces with which it leaves its phase are passed over, so its faces needn't be those that it has at other thicknesses.", "r²SCAN+rVV10": 0.37}, {"member": "ZrO2", "note": "A film that we count as having left this phase is 0.11 J/m² lower in r²SCAN+rVV10. Any faces with which it leaves its phase are passed over, so its faces needn't be those that it has at other thicknesses.", "r²SCAN+rVV10": 1.43}, {"member": "Hf0.5Zr0.5O2", "note": "It has left its phase, as it was cut, and its middle fits the polar orthorhombic (Pca2₁) crystal."}]}]}